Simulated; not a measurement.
{"property": "migration barrier of a dopant or an impurity", "host": "GeO2", "host_structure": "rutile", "guest": "V", "defect": "interstitial V", "charge": 3, "unpaired_electrons": 2, "choice_of_charge": "A rough first look in r²SCAN tried the charges +5, +4, +3 and +2. This one was taken as the lowest of those over part of the gap. It needn't be the stable one at a given Fermi level.", "definition": "The highest point of the lowest path that was found on which the guest can travel without end in at least one direction, counted from the defect's lowest form (a form is a relaxed local minimum), at a fixed charge and spin. As for diffusion in equilibrium, the path needn't pass through that form, though a guest that starts there has to get out of it first. The guest may take a host atom's site while that atom stays beside it (within 3.3 Å for the lowest form, unless the path has a lower one, and about 4.7 Å on the way, or 0.3 Å more in the larger cell). It leaves out the energy to form the defect, and any trapping at others.", "method": "Plane-wave PAW DFT in our DFT code, on the host's r²SCAN lattice, with the supercell fixed and all atoms free. Forms were relaxed from many starts and joined by climbing-image elastic bands, in r²SCAN at 420 eV, in 96 sites with one mean-value k-point. The search then went on from its low forms and hops in 288 sites with one mean-value k-point. In all it took 80 relaxations and 61 bands in r²SCAN. r²SCAN's barrier is from single points on the deciding structures, at 520 eV with 2×2×2 k-points. HSE06's adds to each of those the change from r²SCAN to HSE06 in the 96-site cell, where both relaxed the forms and the bands. HSE06 had no search of its own. The number of unpaired electrons was held, and a path on which it changes could be lower. A charged cell has a uniform background, and no correction, which would nearly cancel in a barrier. There is no zero-point, thermal, spin–orbit or added dispersion term.", "known_errors": "Against measured barriers of interstitials, r²SCAN missed 13 in covalent semiconductors, mostly silicon, by 0.11 eV on average (at worst 0.75 too low); 5 of H, Li and He in TiO₂, SnO₂ and In₂O₃ by 0.42 eV on average (at worst 1.15 too low); and 10 loosely measured ones, most in nitrides, by 0.43 eV on average (at worst 1.15 too low). HSE06 did about as well. None was of a halogen or in HfO₂, ZrO₂ or Al₂O₃, and a measured barrier can include trapping or be along a harder direction. The search can miss a lower form or path. A second one, with other random starts and twice the effort, moved 3 of 97 barriers by over 0.1 eV. VASP, on the same structures, came within 0.02 eV of 18 r²SCAN barriers of closed-shell defects in hosts with a gap, on average, and 0.11 at worst.", "migration_barrier_eV": {"r2SCAN": 0.73, "HSE06": 0.8}, "r2SCAN_barrier_is_for_travel": "along [0 0 1]", "directions": {"about": "These are r²SCAN's as relaxed, and those by extent count from form A. Directions and planes are in the conventional cell, and stand for their equivalents, which together may span more dimensions than one path does. All but the lowest had a lighter search, and so are upper bounds.", "r2SCAN_barriers_by_extent_of_travel_eV": {"along [0 0 1]": 0.73, "in all three dimensions": 0.92}}, "path": {"about": "Structures and energies here are r²SCAN's as relaxed, before the final single points, and energies count from form A. A letter stands for all of a form's copies by symmetry, and a hop may be taken either way. Up to five of the lowest forms are listed, with those on the path. Other atoms than those named may lie well off their sites.", "forms": {"A": {"r2SCAN_energy_eV": 0.0, "is": "V between the sites. Nearest to the guest are 6 O at 1.86 to 2.03 Å."}, "B": {"r2SCAN_energy_eV": 0.29, "is": "V between the sites. Nearest to the guest are 4 O at 1.81 to 1.92 Å and 2 O at 2.26 Å."}, "C": {"r2SCAN_energy_eV": 0.32, "is": "V on a site of Ge, with a displaced Ge atom 2.8 Å from it. Nearest to the guest are 6 O at 1.86 to 2.17 Å."}, "D": {"r2SCAN_energy_eV": 0.41, "is": "V 0.4 Å from a site of Ge, with a displaced Ge atom 2.6 Å from it. Nearest to the guest are 3 O at 1.81 to 1.88 Å and 3 O at 2.09 to 2.25 Å."}}, "hops": [{"hop": 1, "between": ["A", "A"], "largest_moves": "V by 1.4 Å", "r2SCAN_energies_along_it_eV": [0.0, 0.3, 0.73, 0.3, 0.0], "is_the_highest": true, "its_moments_or_occupations_change_on_the_way": true}], "a_sequence_of_hops_that_repeats": [1], "at_the_highest_saddle": "Nearest to the guest are 4 O at 1.87 Å."}, "r2SCAN_as_relaxed_by_sites_in_the_supercell_eV": {"96": 0.73, "288": 0.73, "96, for the larger cell's form and saddle": 0.73}, "structures": {"about": "The cells are the host's r²SCAN ones. The atoms are those within 4.5 Å of the guest, in Å from it, as r²SCAN relaxed them. The saddle needn't lie beside the lowest form.", "space_group": "P4_2/mnm (136)", "conventional_cell_ang": [[4.41, 0.0, 0.0], [0.0, 4.41, 0.0], [0.0, 0.0, 2.87]], "supercell_ang": [[8.821, 8.821, 8.609], [8.821, -8.821, -8.609], [-8.821, 8.821, -8.609]], "lowest_form": ["V 0.00 0.00 0.00", "O -0.95 -1.60 0.01", "O 0.95 1.60 -0.02", "O -1.31 0.76 1.30", "O 1.31 -0.75 -1.30", "O 1.32 -0.79 1.32", "O -1.32 0.79 -1.33", "Ge -2.58 0.05 -0.01", "Ge 2.58 -0.05 0.00", "Ge -0.03 -2.45 1.46", "Ge 0.04 2.44 -1.47", "Ge 0.05 2.46 1.46", "Ge -0.05 -2.46 -1.46", "O 0.84 1.39 2.80", "O -0.84 -1.39 -2.80", "O -0.85 -1.39 2.81", "O -0.88 3.13 0.00", "O 0.89 -3.13 -0.01", "O 0.85 1.39 -2.81", "O -3.11 -0.87 -1.45", "O 3.11 0.87 1.44", "O -3.11 -0.87 1.44", "O 3.12 0.87 -1.44", "Ge 2.19 0.01 2.86", "Ge -2.19 -0.01 -2.86", "Ge -2.20 -0.03 2.86", "Ge 2.20 0.03 -2.86", "O -3.63 1.45 0.00", "O 3.63 -1.45 0.00", "O -1.38 -3.67 1.44", "O 1.38 3.66 -1.44", "O 1.39 3.66 1.43", "O -1.38 -3.66 -1.44", "O -0.89 3.08 2.86", "O 0.89 -3.08 -2.87", "O 0.89 -3.08 2.87", "O -0.89 3.08 -2.88"], "highest_saddle": ["V 0.00 0.00 0.00", "O -0.89 -1.49 0.70", "O -1.49 0.89 -0.70", "O 0.89 1.49 0.70", "O 1.49 -0.89 -0.70", "O -0.80 -1.34 -2.01", "O -1.34 0.80 2.01", "O 1.34 -0.80 2.01", "O 0.80 1.34 -2.01", "Ge -0.05 -2.56 -0.75", "Ge -2.56 0.05 0.75", "Ge 0.05 2.56 -0.75", "Ge 2.56 -0.05 0.75", "Ge -2.30 0.00 -2.16", "Ge 0.00 -2.30 2.16", "Ge 0.00 2.30 2.16", "Ge 2.30 0.00 -2.16", "O -3.13 -0.88 -0.71", "O 0.88 -3.13 0.71", "O -0.88 3.13 0.71", "O 3.13 0.88 -0.71", "O -1.35 0.84 -3.53", "O -0.83 -1.35 3.53", "O 1.35 -0.84 -3.53", "O 0.84 1.35 3.53", "O -3.11 -0.88 2.17", "O 0.88 -3.11 -2.17", "O -0.88 3.11 -2.17", "O 3.11 0.88 2.17", "O -3.66 1.43 0.71", "O -1.43 -3.66 -0.71", "O 1.43 3.66 -0.71", "O 3.66 -1.43 0.71", "Ge 0.00 -2.19 -3.56", "Ge -2.19 0.00 3.56", "Ge 0.00 2.19 -3.56", "Ge 2.19 0.00 3.56", "O -3.59 1.36 -2.14", "O -1.36 -3.59 2.14", "O 3.59 -1.36 -2.14", "O 1.36 3.59 2.14"]}, "warnings_in_any_run_including_those_set_aside": {"cutoff_below_recommended": "The cutoff of 420 eV is below the recommended 500 eV.", "changed_orbitals": "An atom's p, d or f electrons moved to other orbitals or atoms between two SCF runs.", "changed_spin": "The magnetic moment of an atom or the cell changed by 0.2 Bohr magnetons between two SCF runs.", "neb_electronic_states": "The barrier may be based on energies from two different electronic states.", "neb_end_point": "The last end point is at least 0.073 eV higher than another geometry on the same side of the energy maximum, so the barrier from this end point is underestimated.", "lost_moment": "An atom or the cell lost its initial magnetic moment."}, "run_times": ["a first look at one charge, with several r²SCAN relaxations side by side, in our DFT code (97 atoms): 762 s on 16 vCPUs (AMD EPYC).", "a stretch of the search, which is many r²SCAN relaxations and elastic bands, in our DFT code, 3 runs (97 atoms): 2,813 to 6,538 s each on 16 vCPUs (AMD EPYC, Intel Xeon).", "r²SCAN single point, in our DFT code, 4 runs (97 atoms): 15 to 24 s each on 16 vCPUs (AMD EPYC).", "a stretch of the search, which is many r²SCAN relaxations and elastic bands, in our DFT code, 2 runs (289 atoms): 1,890 to 6,985 s each on 32 vCPUs (AMD EPYC).", "r²SCAN single point, at the higher cutoff and on the finer mesh, in our DFT code, 4 runs (289 atoms): 762 to 1,099 s each on 16 vCPUs (AMD EPYC).", "relaxations in r²SCAN and then in HSE06, in our DFT code (97 atoms): 326 s on 16 vCPUs (AMD EPYC).", "elastic bands in r²SCAN and then in HSE06, with their ends' relaxations, in our DFT code, 3 runs (97 atoms): 1,141 to 1,374 s each on 16 vCPUs (AMD EPYC).", "HSE06 single point, in our DFT code (97 atoms): 134 s on 16 vCPUs (AMD EPYC)."]}